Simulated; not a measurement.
{"formula": "K4NaNi3F12", "space_group": "Im-3m", "property": "relaxed structure and formation energy", "method": {"name": "r²SCAN+U (U = 2.4 eV on Ni)", "program": "dft", "known_error": "On oxides and halides with a U in our tests, it missed measured formation enthalpies by 0.03 eV per atom and volumes by 1% on average. Its competing phases and elements may have used any of our builds. Put on one zero, their energies agreed within 0.13 meV per atom in nine of ten, but about one magnetic run in fifty ended in another state."}, "notes": ["A learned potential took the relaxation's first steps, and DFT finished it. No distortion of lower symmetry was looked for, except any that an order of spins or orbitals brings, so the crystal may be unstable against one.", "The hull is built from a list of measured and predicted phases of these elements, in the same method. Most of those were relaxed by a learned potential and then loosely by DFT, which in a few left the potential's cell as it was.", "The energies of the metals with a U, and of O₂, F₂ and Cl₂, each have a shift that is fitted to measured formation enthalpies.", "In our tests on fluorides of Cr and Co, the method favoured the metal's higher valence by about 0.2 eV per metal atom, which bears on the energy above the hull.", "The states at the Fermi level are averaged over about 0.1 eV.", "A label such as F1 counts that element's sites, in the structure's order.", "The formation energy is relative to bcc K, bcc Na, Ni's fitted energy and F₂'s fitted energy.", "Our list of phases has no other structure of this formula, so none was compared.", "A non-collinear magnetic order, of which none was calculated, may be lower.", "r²SCAN+U can choose the wrong magnetic order, or give one to a crystal that really has none."], "caution": "Some of these results are doubtful; see the notes after them.", "values": {"formation_energy_eV_per_atom": -2.654, "energy_above_hull_meV_per_atom": 19, "band_gap_eV": 0.0, "states_at_fermi_level_per_eV_per_atom": 0.22, "unenhanced_sommerfeld_coefficient_mJ_per_K2_per_mol_of_atoms": 0.53, "density_g_per_cm3": 3.68, "volume_Å3_per_atom": 13.18, "magnetic_order": "antiferromagnetic", "kind_of_order_is_decided_in_this_method": true, "net_moment_μB_per_formula_unit": 0.0, "dimensions_of_bonding": 3, "is_polar": false, "nearest_neighbours_Å": {"Ni–F": 1.87, "Na–F": 2.17, "K–F": 2.86}, "neighbours": {"K": "12 F at 2.86 Å [KF₁₂ cuboctahedron]", "Na": "6 F at 2.17 Å [NaF₆ octahedron]", "Ni": "6 F (2 at 1.87 and 4 at 2.02 Å) [NiF₆ octahedron]", "F1": "2 Ni at 2.02 Å (180° apart) and 4 K at 2.86 Å", "F2": "1 Ni at 1.87 Å, 1 Na at 2.17 Å and 4 K at 2.86 Å"}, "shortest_distances_of_other_pairs_Å": {"K–Na": 3.5, "K–Ni": 3.5}, "lowest_mixture_of_other_formulas": [{"formula": "KNiF3", "space_group": "Pm-3m", "share_of_atoms": 0.5, "formation_energy_eV_per_atom": -2.675, "structure_is_from": "the Materials Project"}, {"formula": "K2NaNiF6", "space_group": "I4/mmm", "share_of_atoms": 0.5, "formation_energy_eV_per_atom": -2.672, "structure_is_from": "the Materials Project"}], "energy_above_that_mixture_meV_per_atom": 19}, "structure": {"cell": {"a": 8.078}, "sites": [["K", "8c", 0.25, 0.25, 0.25], ["Na", "2a", 0, 0, 0], ["Ni", "6b", 0, 0.5, 0.5], ["F", "12d", 0.25, 0, 0.5], ["F", "12e", 0.2684, 0, 0]], "relaxed_in": "r²SCAN+U (U = 2.4 eV on Ni)", "before_relaxation": {"source": "a calculated one from the Alexandria database", "space_group": "Im-3m", "cell": {"a": 8.221}, "sites": [["K", "8c", 0.25, 0.25, 0.25], ["Na", "2a", 0, 0, 0], ["Ni", "6b", 0, 0.5, 0.5], ["F", "12d", 0.25, 0, 0.5], ["F", "12e", 0.269, 0, 0]]}}, "notes_on_the_results": {"notes": ["Through its 6 F, Na shares corners with 6 Ni. Through its 6 F, Ni shares corners with 2 Na and 4 Ni (Ni–F–Ni 180°). That count leaves out K.", "In its magnetic order, a distortion strains the crystal by up to 0.9% and shifts atoms by up to 0.01 Å, which is averaged out in the structure that is given. Before that averaging, 2/3 of Ni has 6 F (2 at 1.87, 2 at 2.00 and 2 at 2.04 Å) and 1/3 has 6 F (2 at 1.88 and 4 at 2.02 Å).", "Occupations of the d shells' natural orbitals, out of 1 for each spin, with U = 2.4 eV on Ni: Ni, majority 1.00 × 3, 0.98, 0.86 and minority 1.00 × 3, 0.16, 0.10.", "The electrons with a U may settle in several states, and this is the lowest that a search found in this cell.", "Its Fermi level lies about 0.2 eV below a gap of about 3.2 eV, with 2 holes between them for every 40 atoms. A functional without exact exchange, or a high symmetry, can spread out a carrier that the real crystal traps.", "The crystal comes out as a metal with its U, which suits insulators: a U favours moments, and an order of charges or orbitals that would open a gap can be missed."]}, "run_times": {"relaxation_and_ground_state": ["The learned potential PET-OMat, first guess at the structure, which DFT may not use (20 atoms): 15 s on 4 vCPUs (AMD EPYC).", "r²SCAN+U single point, 12 runs: from 10 s (20 atoms, 4×4×4 k-mesh, light settings) to 41 s (20 atoms, 4×4×4 k-mesh, spin-polarised, light settings) on 4 vCPUs (Intel Xeon), summing to 5.3 min.", "r²SCAN+U single point, 12 runs (spin-polarised): from 9 s (40 atoms, 3×3×3 k-mesh, light settings) to 1.9 min (40 atoms, 256 k-points) on 16 vCPUs (Intel Xeon), summing to 5.8 min.", "r²SCAN+U search for the lowest filling of the orbitals, 2 runs (spin-polarised, light settings): 35 s (40 atoms, 8 k-points) and 38 s (20 atoms, 2×2×2 k-mesh) on 4 vCPUs (Intel Xeon).", "r²SCAN+U relaxation, 3 runs (spin-polarised): from 15 s (20 atoms, 6×6×6 k-mesh, 4 steps) to 49 s (40 atoms, 5×5×5 k-mesh, 6 steps) on 16 vCPUs (Intel Xeon), summing to 85 s.", "r²SCAN+U single point with band energies (40 atoms, 256 k-points, bands at 68 k-points, spin-polarised): 2.5 min on 16 vCPUs (Intel Xeon).", "Together these used 3.1 vCPU-hours."]}}